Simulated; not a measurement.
{"formula": "La4Ni3O10", "space_group": "Cmce", "property": "orbital make-up of the electronic states", "method": {"name": "r²SCAN+U (U = 2.4 eV on Ni), with Löwdin's projections of the states", "program": "our DFT code", "known_error": "In our tests on eleven compounds of Cr to Ni, VASP's U, which acts on other orbitals than our DFT code's, gave the d states 1 to 9 points more of the valence edge, in one made the lowest empty state another band's, and moved the d states' centre up by up to 0.4 eV and the anion's p down by up to 0.6 in the five where those were compared, while another choice of orbitals often changes a share by 10 to 60% of itself."}, "notes": ["Our DFT code projects the states on free atoms' orbitals, made orthogonal by Löwdin's method, and our own script averages over energy, so counts and shares are approximate.", "A shell's centre is the mean energy of the middle 80% of its filled states, over all its element's atoms, and its marks are the means around their 10% and 90% points. Its count includes its share of the bonds, so a formally empty shell has one too.", "What a shell has below the lowest energy that is counted, as in the 2s bands of N, O and F, is left out, so its count can be short.", "Energies are from the Fermi level, and states are counted down to −12 eV. A shell may have gaps between its marks, so its centre is a mean and needn't be a level. Weight in a distant band can pull a mark far out, and the centre too.", "The U lowers the filled states of the shell that it acts on and raises the empty ones, so these figures depend on its size.", "Densities of states are of both spins, and are converged to about 5%, except beside narrow peaks and in dips. Those at the Fermi level are averaged over about 0.1 eV, so beside a steep edge they take in its tail.", "The rest of the states lies in shells that aren't named, such as most elements' outer s, or in no orbital, as between the atoms. Most metals' empty p shells aren't projected on, so their neighbours' counts and shares take in part of that weight.", "The d shell of La is wide enough to take in part of the neighbours' states, so its weight in the filled states and at the Fermi level can be too high.", "The f shell of La is empty in the free atom, so its count is mixed in from other states, and its weight in the filled states and at the Fermi level depends much on the projection.", "The remaining notes are on the crystal's structure and ground state.", "r²SCAN+U can choose the wrong magnetic order, or give one to a crystal that really has none."], "caution": "The crystal's structure or ground state is in some doubt; see the notes after the results.", "values": {"filled_shells": {"La 5d": {"electrons_per_atom": 1.1, "centre_eV": -3.43, "lower_mark_eV": -5.5, "upper_mark_eV": -1.7}, "La 4f": {"electrons_per_atom": 0.2, "centre_eV": -2.56, "lower_mark_eV": -4.9, "upper_mark_eV": -1.4}, "Ni 3d": {"electrons_per_atom": 8.1, "centre_eV": -3.8, "lower_mark_eV": -5.9, "upper_mark_eV": -1.5}, "O 2p": {"electrons_per_atom": 4.9, "centre_eV": -3.04, "lower_mark_eV": -5.6, "upper_mark_eV": -1.4}}, "states_at_the_fermi_level_per_eV_per_atom": 0.11, "mean_states_per_eV_per_atom_in_ranges_from_the_fermi_level": {"−1.5 to 0 eV": 0.38, "−0.3 to 0 eV": 0.1, "0 to 0.3 eV": 0.096, "0 to 1.5 eV": 0.078}, "shares_at_the_fermi_level_percent": {"O 2p": 64, "Ni 3d": 29, "La 5d": 1, "La 4f": 1, "the rest": 5}, "states_at_the_fermi_level_per_eV_per_atom_of_its_element": {"La 5d": 0.006, "La 4f": 0.005, "Ni 3d": 0.19, "O 2p": 0.12}}, "structure": {"cell": {"a": 5.423, "b": 27.914, "c": 5.519}, "sites": [["La", "8f", 0, 0.0678, 0.4983], ["La", "8f", 0, 0.1989, 0.4891], ["Ni", "4a", 0, 0, 0], ["Ni", "8f", 0, 0.1388, 0.9979], ["O", "8e", 0.25, 0.0101, 0.25], ["O", "8e", 0.25, 0.1323, 0.25], ["O", "8e", 0.25, 0.3533, 0.25], ["O", "8f", 0, 0.0675, 0.9359], ["O", "8f", 0, 0.2165, 0.0443]], "relaxed_in": "r²SCAN+U (U = 2.4 eV on Ni)", "starting_structure": "a measured one from the Crystallography Open Database"}, "ground_state": {"method": "r²SCAN+U", "program": "our DFT code", "energy_above_hull_meV_per_atom": 0, "magnetic_order": "ferromagnetic", "kind_of_order_is_decided_in_this_method": false}, "notes_on_the_results": {"notes": ["Within 1.5 eV of the Fermi level the density of states, per eV and atom and averaged over about 0.1 eV, is highest (1.37) at the lower end of that range. Within 1.5 eV of the Fermi level it is lowest (0.015) at the upper end of that range.", "The remaining notes are on the crystal's structure and ground state.", "The magnetic order is undecided, since the lowest states are too close to rank with confidence.", "The electrons with a U may settle in several states, and this is the lowest that a search found in this cell.", "The crystal comes out as a metal with its U, which suits insulators: a U favours moments, and an order of charges or orbitals that would open a gap can be missed."]}, "run_times": {"this_property": ["Our DFT code, r²SCAN+U single point with density of states (34 atoms, 7×7×7 k-mesh, 2,028-point k-mesh for the density of states, spin-polarised): 8.2 min on 16 vCPUs (AMD EPYC)."]}}